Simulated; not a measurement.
{"formula": "La2GeSe", "space_group": "C2/c", "property": "relaxed structure and formation energy", "method": {"name": "r²SCAN+rVV10", "program": "dft"}, "notes": ["A learned potential took the relaxation's first steps, and DFT finished it. No distortion of lower symmetry was looked for, except any that an order of spins or orbitals brings, so the crystal may be unstable against one.", "The hull is built from a list of measured and predicted phases of these elements, in the same method. Most of those were relaxed by a learned potential and then loosely by DFT, which in a few left the potential's cell as it was.", "A label such as La1 counts that element's sites, in the structure's order.", "The formation energy is relative to double hcp La, diamond Ge and trigonal Se.", "Our list of phases has no other structure of this formula, so none was compared."], "caution": "Some of these results are doubtful; see the notes after them.", "values": {"formation_energy_eV_per_atom": -1.685, "energy_above_hull_meV_per_atom": 1, "cohesive_energy_eV_per_atom": 5.49, "band_gap_eV": 0.0, "states_at_fermi_level_per_eV_per_atom": 0.16, "unenhanced_sommerfeld_coefficient_mJ_per_K2_per_mol_of_atoms": 0.38, "density_g_per_cm3": 6.02, "volume_Å3_per_atom": 29.6, "magnetic_order": "none", "dimensions_of_bonding": 3, "is_polar": false, "nearest_neighbours_Å": {"La–Ge": 3.06, "La–Se": 3.11}, "neighbours": {"La1": "3 Ge (1 at 3.06, 1 at 3.07 and 1 at 3.08 Å) and 3 Se (2 at 3.11 and 1 at 3.14 Å)", "La2": "3 Ge at 3.06 Å and 3 Se (2 at 3.11 and 1 at 3.14 Å)", "Ge1": "6 La (4 at 3.06 and 2 at 3.07 Å) [octahedron]", "Ge2": "6 La (4 at 3.06 and 2 at 3.08 Å) [octahedron]", "Se1": "6 La (4 at 3.11 and 2 at 3.14 Å) [SeLa₆ octahedron]", "Se2": "6 La (4 at 3.11 and 2 at 3.14 Å) [SeLa₆ octahedron]"}, "lowest_mixture_of_other_formulas": [{"formula": "La3GeSe2", "space_group": "Immm", "share_of_atoms": 0.75, "formation_energy_eV_per_atom": -1.928, "structure_is_from": "OQMD"}, {"formula": "LaGe", "space_group": "Cmcm", "share_of_atoms": 0.25, "formation_energy_eV_per_atom": -0.961, "structure_is_from": "the Materials Project"}], "energy_above_that_mixture_meV_per_atom": 1}, "structure": {"cell": {"a": 8.748, "b": 17.451, "c": 7.578, "beta": 125.03}, "sites": [["La", "8f", 0.2401, 0.0627, 0.2435], ["La", "8f", 0.2469, 0.1877, 0.7438], ["Ge", "4e", 0, 0.1895, 0.25], ["Ge", "4e", 0, 0.9353, 0.25], ["Se", "4e", 0, 0.4391, 0.25], ["Se", "4e", 0, 0.6858, 0.25]], "relaxed_in": "r²SCAN+rVV10", "before_relaxation": {"source": "a calculated one from the Alexandria database", "space_group": "C2/c", "cell": {"a": 8.777, "b": 17.479, "c": 7.601, "beta": 125.06}, "sites": [["La", "8f", 0.2419, 0.0627, 0.2446], ["La", "8f", 0.2475, 0.1877, 0.7449], ["Ge", "4e", 0, 0.1894, 0.25], ["Ge", "4e", 0, 0.9354, 0.25], ["Se", "4e", 0, 0.439, 0.25], ["Se", "4e", 0, 0.686, 0.25]]}}, "notes_on_the_results": {"notes": ["The states at the Fermi level are averaged over about 0.1 eV. Its bands overlap so little that this average may be what gives it most of them, so they and the Sommerfeld coefficient are only rough.", "Through its 3 Se, La1 shares edges with 3 La, and corners with 9 La (La–Se–La 88 to 179°). Through its 3 Se, La2 shares edges with 2 La, and corners with 11 La (La–Se–La 88 to 179°). That count leaves out Ge.", "The relaxed crystal is itself among the listed phases, one from Alexandria.", "No lower state came from starting with parallel spins.", "It has no gap, as the valence and conduction bands overlap, by at least 0.12 eV.", "Its bands, in r²SCAN+rVV10, touch or overlap only slightly, and that functional can close a real gap."], "on_the_method": {"known_error": "On compounds with a large volume per atom in our tests, it missed measured formation enthalpies by 0.06 eV per atom and volumes by 1.7% on average. Its competing phases and elements may have used any of our builds. Put on one zero, their energies agreed within 0.13 meV per atom in nine of ten, but about one magnetic run in fifty ended in another state."}}, "run_times": {"relaxation_and_ground_state": ["The learned potential PET-MAD, first guess at the structure, which DFT may not use (16 atoms): 12 s on 4 vCPUs (AMD EPYC).", "r²SCAN+rVV10 single point, 5 runs (16 atoms): from 8 s (3×3×3 k-mesh, spin-polarised) to 39 s (180 k-points) on 16 vCPUs, summing to 90 s.", "r²SCAN+rVV10 relaxation (16 atoms, 90 k-points, 5 steps): 19 s on 16 vCPUs (AMD EPYC).", "r²SCAN+rVV10 single point with band energies, 3 runs (16 atoms, 120 k-points): from 14 s (bands at 35 k-points) to 30 s (bands at 146 k-points) on 16 vCPUs (AMD EPYC), summing to 65 s.", "Together these used 47 vCPU-minutes."]}}